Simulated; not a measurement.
{"formula": "Y2CS", "space_group": "R-3m", "property": "electronic permittivity and Born charges", "method": {"name": "HSE06 perturbation theory, with the ions held, on the structure from r²SCAN", "program": "dft", "known_error": "In our tests of HSE06 on 19 crystals without moments, the electronic permittivity was typically 2% from the measured one, and at worst 35% too low."}, "notes": ["The indices and the reflectance, at normal incidence, hold well below the gap and above the vibrations, and the polarisability is by Clausius and Mossotti's relation. A single permittivity is a mean over directions, and the single index and the reflectance follow from the mean electronic permittivity. The principal indices are listed lowest first, and the birefringence is their spread.", "Tensors have x along a and y in the plane of a and b, and a Born tensor is that of the atom at its site's listed position, with a row for each direction of the field.", "The structure's stability wasn't tested in HSE06."], "caution": "Some of these results are doubtful; see the notes after them.", "values": {"electronic_permittivity": 11.4, "refractive_index": 3.37, "principal_refractive_indices": [3.159, 3.473, 3.473], "birefringence": 0.315, "reflectance_below_the_gap": 0.294, "electronic_polarisability_Å3_per_formula_unit": 14.1, "electronic_permittivity_tensor": [[12.1, 0, 0], [0, 12.1, 0], [0, 0, 9.98]], "born_charges_e": [{"site": "Y", "mean": 4.09, "tensor": [[4.35, 0, 0], [0, 4.35, 0], [0, 0, 3.56]]}, {"site": "C", "mean": -5.12, "tensor": [[-5.81, 0, 0], [0, -5.81, 0], [0, 0, -3.73]]}, {"site": "S", "mean": -3.06, "tensor": [[-2.89, 0, 0], [0, -2.89, 0], [0, 0, -3.39]]}]}, "structure": {"cell": {"a": 3.72, "c": 19.074}, "sites": [["Y", "6c", 0, 0, 0.263], ["C", "3a", 0, 0, 0], ["S", "3b", 0, 0, 0.5]], "relaxed_in": "r²SCAN", "starting_structure": "a calculated one from the Alexandria database"}, "ground_state": {"method": "r²SCAN", "program": "dft", "energy_above_hull_meV_per_atom": 0, "magnetic_order": "none"}, "notes_on_the_results": {"notes": ["Where the gap without exact exchange is narrow or closed, as it is here, HSE06's electronic permittivity can be far off.", "The remaining notes are on the crystal's structure and ground state.", "In r²SCAN, a gap as narrow as this crystal's is often half the real one, or less."]}, "run_times": {"this_property": ["HSE06 single point (4 atoms, 108 k-points): 7 s on 16 vCPUs (Intel Xeon).", "HSE06 DFPT permittivity and Born charges with their ground state (4 atoms, 108 k-points, 2,048-point non-uniform k-mesh for the field's response in a reduced basis, 48-point k-mesh for the exact exchange in that response): 7.2 min on 16 vCPUs (Intel Xeon).", "Together these used 2.0 vCPU-hours."]}}